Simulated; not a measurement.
{"formula": "RbMnZnH6", "space_group": "P-6m2", "property": "effective masses", "method": {"name": "r²SCAN without spin–orbit coupling or phonons, as the bare bands' conductivity masses, averaged over each edge's carriers at 300 K", "program": "The DFT code and BoltzTraP2 26.3.1", "known_error": "We have no test on magnets, whose masses depend strongly on the functional."}, "notes": ["A carrier's mass is the harmonic mean over directions.", "The distance to the next band is the least at one k-point, among the states within 0.1 eV of the edge.", "The moments are held in their order, which a real crystal may have lost at 300 K. Another order, even of nearly the same energy, can halve or double a heavy mass.", "Values are capped at 50 mₑ. A heavier mass is only rough, and the interpolation's noise can make it far too light.", "The remaining notes are on the crystal's structure and ground state.", "r²SCAN can choose the wrong magnetic order, or give one to a crystal that really has none."], "caution": "Some of these results are doubtful; see the notes after them.", "values": {"electron_mass_mₑ": 2.0, "electron_masses_by_direction_mₑ": {"in the ab plane": 1.3, "along c": "over 50"}, "electron_density_of_states_mass_mₑ": 6.0, "effective_density_of_conduction_states_at_300_K_per_cm3": 3.7e+20, "distance_to_the_next_conduction_band_of_its_spin_eV": 0.0, "hole_mass_mₑ": 1.4, "hole_masses_by_direction_mₑ": {"in the ab plane": 0.93, "along c": "over 50"}, "hole_density_of_states_mass_mₑ": 3.3, "effective_density_of_valence_states_at_300_K_per_cm3": 1.5e+20, "distance_to_the_next_valence_band_of_its_spin_eV": 1.7}, "structure": {"cell": {"a": 4.587, "c": 5.713}, "sites": [["Rb", "1a", 0, 0, 0], ["Mn", "1d", "1/3", "2/3", 0.5], ["Zn", "1f", "2/3", "1/3", 0.5], ["H", "6n", 0.4819, 0.5181, 0.3059]], "relaxed_in": "r²SCAN", "starting_structure": "a calculated one from the Alexandria database"}, "ground_state": {"method": "r²SCAN", "program": "dft", "energy_above_hull_meV_per_atom": 57, "magnetic_order": "antiferromagnetic"}, "notes_on_the_results": {"notes": ["Electrons: 1.31 mₑ in the ab plane and 550 along c, with a harmonic mean of 1.96. Their density-of-states mass, with all bands and valleys, is 6.00 mₑ. At the edge's own wavevector, the next band of its spin lies 0.02 eV higher. Among the states within 0.1 eV of the edge, that vertical distance falls to zero.", "Holes: 0.93 mₑ in the ab plane and 2100 along c, with a harmonic mean of 1.39. Their density-of-states mass, with all bands and valleys, is 3.28 mₑ. At the edge's own wavevector, the next band of its spin lies 1.92 eV lower. Among the states within 0.1 eV of the edge, that vertical distance falls to about 1.70 eV.", "The gap of these bands, 0.48 eV, is well under HSE06's, 2.12, but HSE06 can overstate the gaps of such compounds, so either may be the nearer.", "The real crystal may be a metal, without these band edges.", "The magnetic cell is twice as large as the crystal's primitive cell. That folds the bands, so the next band can be the same one, brought from another wavevector.", "The remaining notes are on the crystal's structure and ground state.", "Without a U, the gap in r²SCAN of a compound with moments on an open d shell can be several times too narrow."]}, "run_times": {"this_property": ["r²SCAN single point with band energies, 5 runs (18 atoms, 256 k-points, spin-polarised): from 17 s (bands at 44 k-points) to 57 s (bands at 320 k-points) on 16 vCPUs (Intel Xeon), summing to 2.8 min.", "BoltzTraP2, band interpolation and Boltzmann transport (18 atoms, 6 bands, 160 irreducible k-points): 5 s on 4 vCPUs (AMD EPYC).", "Together these used 45 vCPU-minutes."]}}